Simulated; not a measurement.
{"material": "amorphous SiO₂/largely crystalline HfO₂ with an oxide layer of 75% Ra and 25% Ta", "family": "dipole layers between amorphous silica and largely crystalline hafnia", "design": {"dopant": "Ra", "codopant": "Ta", "share": 25}, "added_cations_1e14_per_cm2": {"Ra": 5.44, "Ta": 1.81}, "method": "Learned potentials made this structure. NEP89 quenched the two films, and PET-MAD relaxed them, and then, with every mass set to 25 u, melted the middle of the stack at 5000 K, held it at 3200 K for 4.5 ps, cooled it to 1400 K in 9 ps and then to 100 K, and relaxed it. r²SCAN at 500 eV (PAW, Γ point, dipole correction) then relaxed it for up to 12 steps, towards 0.12 eV/Å. Atoms tagged 0 stayed where the potentials put them, and those tagged 2 moved as one body. The undoped stacks' and crystalline oxides' values were calculated beforehand in the DFT code, with the same PAW files. A threshold shift is the vacuum step of a blank, which is the same stack with a layer of HfO₂, less this stack's.", "check_against_measurements": "This method missed its check: for six elements, differences between mean shifts were 0.32 V off, where 0.25 was allowed and predicting no change gives 0.44. That supports a large change's direction, and not its size. The other quantities are unchecked. No measured shift was compared for Ra.", "limits": "There is no silicon channel, gate metal or fixed charge, and the layer was put at the interface by hand. The potentials have no explicit long-range electrostatics. PET-MAD's energies favour large dipoles more than r²SCAN's do, so it probably exaggerates differences between layers. The slab's free faces can set its gap. The melt's height is fixed by an assumed volume for each oxide, which the added thickness mostly repeats.", "note": "This is one small glass. Its step scatters from glass to glass by 0.6 to 1.2 V, depending on the layer, so only the mean of many is a prediction. A state's shares are as the DFT code divides it among the atoms, and another division would give other shares.", "zero_of_the_shifts": "The blank only adds HfO₂ to HfO₂, which should shift nothing, yet its vacuum step lies 0.26 ± 0.05 V from that of the stack with no layer, for an unknown cause. So the zero of these shifts is unsure by about that much, and those from the blank were mostly more negative than the measured ones.", "threshold_shift_of_all_cells_V": {"mean": -0.951, "standard_error": 0.089, "cells": 128, "mean_from_the_stack_with_no_layer": -0.686}, "r2SCAN": {"vacuum_step_hafnia_less_silica_eV": -1.339, "slab_gap_eV": 3.711, "highest_filled_state_shares": {"Si": 0.02, "O": 0.93, "Hf": 0.0, "Ta": 0.0, "Ra": 0.04}, "lowest_empty_state_shares": {"Si": 0.0, "O": 0.4, "Hf": 0.6, "Ta": 0.0, "Ra": 0.0}, "threshold_shift_V": 0.718, "largest_force_left_eV_per_angstrom": 0.456, "dopants": {"Ra": {"effective_coordination_number": 6.03, "oxygen_bond_angstrom": 2.811, "share_of_its_oxygens_on_Si": 0.48, "share_of_its_oxygens_on_Hf": 0.48}, "Ta": {"effective_coordination_number": 4.4, "oxygen_bond_angstrom": 1.9, "share_of_its_oxygens_on_Si": 0.4, "share_of_its_oxygens_on_Hf": 0.3}}, "Si_O_Si_bridges": 43, "oxygens_on_one_Si": 10, "O_O_bonds": 0}, "structure_from_the_learned_potentials": {"cell_angstrom": [10.5, 10.5, 30.0], "elements": "Si O O Si Si O O O O Si O O O Si O Si O Si O O O O Si O Si Si Si Si O O Si O O O Si Si Si Si O O O O Si O O O Si O O O O O O O O Si O O O O O O O O O Si O Si O Si O Si O O O Hf O O Hf O Hf Hf Hf O O Hf Hf O Hf O O O Hf O Hf O O O O O Hf Hf O O Hf O Hf O O O O O O Hf Hf O O Hf O O O O O Hf O Hf O O O Hf O Hf O O O Hf Hf O O Hf O O O O O Ta O O Ra Ra Ra O O Ra O O O Ra O O O Ta Ra", "tags": "0111101011101010110111000111001100110100100001010011111111011110001000012122112121212112222112111121222122111121111221221211222222122112121121211111111111111111111", "positions_angstrom": [[6.169, 8.598, 8.422], [1.094, 3.129, 11.396], [9.728, 3.205, 9.5], [10.176, 9.87, 10.758], [8.362, 5.565, 14.067], [3.147, 6.063, 6.663], [1.619, 7.408, 11.339], [7.966, 6.501, 5.919], [5.407, 7.931, 9.676], [8.629, 7.713, 12.16], [8.642, 6.482, 15.35], [3.481, 0.656, 8.082], [7.297, 1.626, 11.814], [1.668, 5.991, 7.353], [9.302, 6.399, 12.906], [1.436, 3.488, 6.054], [4.994, 0.951, 12.775], [3.681, 3.844, 13.906], [7.749, 8.847, 8.613], [2.224, 8.828, 13.379], [5.224, 1.182, 10.1], [1.207, 10.086, 11.261], [9.06, 3.06, 6.399], [9.16, 4.525, 7.044], [2.323, 1.757, 8.27], [10.233, 3.875, 10.872], [6.082, 7.059, 13.483], [1.586, 6.154, 10.326], [2.502, 4.258, 5.04], [5.231, 5.897, 5.263], [8.84, 7.884, 9.271], [9.087, 3.669, 11.955], [0.892, 1.212, 8.792], [1.892, 6.64, 8.832], [5.098, 8.522, 11.131], [2.627, 3.505, 10.949], [6.396, 6.218, 6.406], [5.423, 1.505, 14.258], [6.425, 4.864, 7.344], [9.197, 1.808, 7.433], [9.468, 9.118, 12.073], [5.918, 7.503, 7.262], [6.14, 3.351, 6.767], [2.119, 2.193, 6.718], [5.834, 2.175, 7.836], [2.878, 2.752, 9.506], [3.899, 4.96, 5.69], [3.623, 9.178, 11.103], [10.445, 3.09, 5.459], [4.702, 3.563, 6.018], [4.622, 0.676, 15.35], [3.916, 5.416, 14.276], [0.154, 5.416, 10.55], [2.743, 5.105, 10.701], [5.095, 7.338, 12.238], [5.961, 0.782, 11.477], [6.826, 5.605, 13.482], [9.392, 0.65, 10.108], [7.493, 2.953, 5.884], [5.572, 7.464, 14.943], [8.237, 7.278, 10.662], [10.174, 8.726, 9.61], [2.418, 3.283, 14.746], [9.209, 6.753, 8.25], [0.376, 6.528, 6.432], [5.028, 0.92, 8.501], [9.723, 1.301, 13.586], [9.854, 1.72, 8.915], [5.696, 10.062, 8.001], [9.309, 6.097, 6.802], [1.32, 4.409, 7.413], [2.202, 8.869, 11.791], [7.36, 10.168, 23.142], [2.128, 4.164, 21.38], [2.106, 2.432, 24.907], [5.61, 3.803, 23.432], [8.865, 7.976, 19.051], [1.209, 8.31, 18.687], [3.862, 6.387, 24.535], [1.968, 6.646, 20.586], [2.11, 3.802, 23.434], [5.362, 8.369, 18.854], [9.109, 9.054, 23.435], [4.061, 9.856, 19.357], [5.612, 5.242, 24.958], [6.917, 2.55, 20.78], [0.494, 8.296, 20.664], [7.358, 7.642, 22.95], [0.362, 6.389, 24.535], [0.357, 7.641, 22.95], [9.109, 7.683, 24.908], [5.446, 4.162, 21.227], [8.293, 9.876, 19.426], [5.611, 10.492, 24.958], [2.313, 6.634, 18.437], [5.407, 1.293, 20.741], [3.554, 4.998, 19.196], [8.42, 1.182, 20.444], [2.107, 7.682, 24.91], [0.232, 2.996, 19.414], [2.109, 9.053, 23.436], [7.361, 6.388, 24.534], [3.854, 7.641, 22.951], [1.646, 0.604, 17.057], [0.36, 1.139, 24.532], [0.36, 10.166, 23.144], [0.005, 1.66, 20.773], [5.067, 4.463, 17.065], [0.025, 10.263, 19.738], [0.704, 5.37, 18.618], [0.356, 2.39, 22.948], [9.832, 6.468, 20.922], [9.27, 3.608, 21.34], [0.372, 4.785, 20.582], [5.668, 5.029, 18.979], [9.11, 10.492, 24.958], [3.853, 2.39, 22.949], [4.557, 6.178, 16.214], [0.361, 4.918, 23.145], [2.11, 10.491, 24.959], [2.152, 9.256, 21.389], [5.607, 2.433, 24.904], [9.137, 8.963, 21.375], [3.651, 5.627, 21.154], [2.112, 5.24, 24.96], [3.86, 1.139, 24.533], [9.107, 2.433, 24.904], [3.86, 4.917, 23.145], [5.607, 7.683, 24.906], [9.11, 3.804, 23.432], [7.405, 5.622, 19.87], [7.36, 1.14, 24.531], [3.859, 10.166, 23.145], [2.045, 1.423, 20.596], [2.51, 5.81, 16.597], [5.609, 9.054, 23.434], [3.557, 0.343, 20.984], [7.355, 2.393, 22.948], [6.693, 3.23, 18.928], [7.925, 7.206, 20.847], [9.111, 5.242, 24.958], [6.664, 9.749, 18.028], [7.361, 4.919, 23.142], [6.139, 6.678, 17.734], [3.853, 7.685, 17.564], [0.46, 9.836, 17.632], [9.198, 0.048, 17.61], [8.662, 4.005, 14.426], [2.1, 3.243, 17.476], [8.788, 5.444, 17.64], [1.798, 0.749, 14.226], [3.513, 3.328, 12.3], [6.701, 8.818, 20.426], [7.942, 9.215, 15.616], [7.062, 1.485, 14.466], [5.066, 3.087, 14.328], [7.375, 8.065, 13.137], [5.167, 1.344, 17.723], [4.968, 6.819, 20.21], [6.217, 9.675, 11.375], [0.224, 8.777, 16.129], [8.377, 2.394, 13.248], [1.256, 6.677, 14.414]]}, "structure_after_r2SCAN": {"cell_angstrom": [10.5, 10.5, 30.0], "elements": "Si O O Si Si O O O O Si O O O Si O Si O Si O O O O Si O Si Si Si Si O O Si O O O Si Si Si Si O O O O Si O O O Si O O O O O O O O Si O O O O O O O O O Si O Si O Si O Si O O O Hf O O Hf O Hf Hf Hf O O Hf Hf O Hf O O O Hf O Hf O O O O O Hf Hf O O Hf O Hf O O O O O O Hf Hf O O Hf O O O O O Hf O Hf O O O Hf O Hf O O O Hf Hf O O Hf O O O O O Ta O O Ra Ra Ra O O Ra O O O Ra O O O Ta Ra", "tags": "0111101011101010110111000111001100110100100001010011111111011110001000012122112121212112222112111121222122111121111221221211222222122112121121211111111111111111111", "positions_angstrom": [[6.169, 8.598, 8.422], [1.02, 3.186, 11.369], [9.721, 3.222, 9.454], [10.118, 9.882, 10.761], [8.248, 5.67, 14.132], [3.147, 6.063, 6.663], [1.579, 7.455, 11.346], [7.966, 6.501, 5.919], [5.406, 7.943, 9.674], [8.505, 7.772, 12.176], [8.523, 6.488, 15.472], [3.481, 0.656, 8.082], [7.251, 1.663, 11.753], [1.668, 5.991, 7.353], [9.178, 6.492, 12.966], [1.436, 3.488, 6.054], [4.926, 1.074, 12.749], [3.406, 3.916, 13.982], [7.749, 8.847, 8.613], [2.25, 8.935, 13.352], [5.178, 1.215, 10.085], [1.134, 10.125, 11.271], [9.06, 3.06, 6.399], [9.16, 4.525, 7.044], [2.323, 1.757, 8.27], [10.176, 3.939, 10.825], [5.948, 7.12, 13.478], [1.558, 6.199, 10.336], [2.502, 4.258, 5.04], [5.231, 5.897, 5.263], [8.825, 7.872, 9.288], [8.984, 3.798, 11.861], [0.892, 1.212, 8.792], [1.892, 6.64, 8.832], [5.019, 8.561, 11.104], [2.568, 3.537, 10.969], [6.396, 6.218, 6.406], [5.329, 1.494, 14.276], [6.425, 4.864, 7.344], [9.197, 1.808, 7.433], [9.365, 9.156, 12.052], [5.918, 7.503, 7.262], [6.14, 3.351, 6.767], [2.119, 2.193, 6.718], [5.834, 2.175, 7.836], [2.843, 2.77, 9.519], [3.899, 4.96, 5.69], [3.547, 9.212, 10.99], [10.445, 3.09, 5.459], [4.702, 3.563, 6.018], [4.909, 0.39, 15.344], [3.828, 5.454, 14.322], [0.111, 5.479, 10.508], [2.701, 5.134, 10.707], [4.984, 7.376, 12.208], [5.901, 0.834, 11.474], [6.709, 5.677, 13.534], [9.357, 0.66, 10.084], [7.493, 2.953, 5.884], [5.408, 7.578, 14.907], [8.184, 7.286, 10.669], [10.149, 8.726, 9.621], [1.991, 3.572, 14.675], [9.209, 6.753, 8.25], [0.376, 6.528, 6.432], [5.028, 0.92, 8.501], [9.632, 1.416, 13.536], [9.854, 1.72, 8.915], [5.696, 10.062, 8.001], [9.309, 6.097, 6.802], [1.32, 4.409, 7.413], [2.165, 8.933, 11.779], [7.122, 10.63, 23.087], [1.855, 4.7, 21.319], [1.868, 2.894, 24.852], [5.372, 4.266, 23.377], [8.745, 8.49, 19.103], [0.933, 8.778, 18.58], [3.624, 6.849, 24.48], [1.754, 7.208, 20.497], [1.872, 4.264, 23.379], [5.115, 8.749, 18.828], [8.871, 9.516, 23.38], [3.795, 10.221, 19.31], [5.375, 5.704, 24.903], [6.609, 2.878, 20.762], [0.184, 8.768, 20.553], [7.12, 8.104, 22.895], [0.124, 6.851, 24.48], [0.119, 8.103, 22.895], [8.872, 8.145, 24.853], [5.291, 4.528, 21.19], [8.017, 10.329, 19.388], [5.374, 10.954, 24.902], [1.998, 7.075, 18.338], [5.152, 1.61, 20.736], [3.339, 5.578, 19.184], [8.188, 1.619, 20.424], [1.869, 8.144, 24.855], [-0.112, 3.413, 19.283], [1.871, 9.515, 23.381], [7.124, 6.85, 24.479], [3.617, 8.103, 22.896], [1.391, 1.085, 17.056], [0.122, 1.601, 24.477], [0.122, 10.628, 23.089], [-0.228, 2.105, 20.681], [4.807, 4.738, 17.144], [-0.225, 10.745, 19.689], [0.38, 5.819, 18.56], [0.118, 2.852, 22.893], [9.604, 6.926, 20.945], [9.074, 4.061, 21.303], [0.076, 5.252, 20.494], [5.499, 5.418, 19.015], [8.872, 10.954, 24.903], [3.615, 2.852, 22.894], [4.328, 6.44, 16.246], [0.124, 5.38, 23.09], [1.873, 10.953, 24.904], [1.862, 9.742, 21.343], [5.369, 2.895, 24.848], [8.881, 9.428, 21.354], [3.362, 6.196, 21.106], [1.875, 5.702, 24.904], [3.622, 1.601, 24.478], [8.869, 2.895, 24.849], [3.622, 5.379, 23.089], [5.37, 8.145, 24.851], [8.872, 4.266, 23.377], [7.359, 5.979, 19.635], [7.123, 1.602, 24.476], [3.621, 10.628, 23.09], [1.827, 1.922, 20.472], [2.288, 6.169, 16.548], [5.371, 9.516, 23.378], [3.258, 0.736, 20.887], [7.118, 2.855, 22.892], [6.463, 3.545, 18.902], [7.699, 7.586, 20.699], [8.873, 5.704, 24.903], [6.394, 10.1, 18.028], [7.123, 5.381, 23.087], [5.817, 7.03, 17.726], [3.59, 8.063, 17.554], [0.186, 10.286, 17.528], [8.899, 0.454, 17.546], [8.593, 4.101, 14.4], [1.907, 3.674, 17.491], [8.551, 4.724, 17.454], [1.642, 0.839, 14.276], [3.4, 3.381, 12.361], [6.479, 9.223, 20.383], [7.598, 9.311, 15.703], [6.942, 1.806, 14.409], [4.556, 2.908, 14.632], [7.244, 8.13, 13.137], [4.887, 1.703, 17.556], [4.947, 7.187, 20.315], [6.122, 9.72, 11.387], [0.058, 9.365, 15.946], [8.308, 2.514, 13.169], [1.096, 6.81, 14.322]]}, "run_times": ["melt and quench of 2 cells with the learned potential PET-MAD, 64 runs (163 atoms): 2,093 to 5,482 s each on 4 vCPUs (AMD EPYC, Intel Xeon).", "r²SCAN relaxation, 128 runs (163 atoms): 359 to 2,235 s each on 16 vCPUs (AMD EPYC, Intel Xeon).", "HSE06 single point, 4 runs (163 atoms): 521 to 1,198 s each on 16 vCPUs (AMD EPYC, Intel Xeon)."]}